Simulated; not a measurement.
{"formula": "Ca3GaAlSn2", "space_group": "Imm2", "property": "Mössbauer parameters", "of": {"nucleus": "119Sn"}, "method": {"name": "r²SCAN", "program": "dft", "known_error": "In our tests its isomer shifts missed 27 measured ones by 0.12 mm/s on average, and its splittings were typically a quarter off, and too large for tin(II)."}, "notes": ["The parameters are for atoms at rest. Velocities are for the γ ray of 23.87 keV. The splitting has the sign of eQVzz, for the excited level's tabulated quadrupole moment Q of −132 mb (Stone, IAEA, INDC(NDS)-0833, 2021). A site's number counts its element's sites in the structure's order.", "The isomer shift is against CaSnO₃ or SnO₂, from the density at the nucleus by a straight line that is fitted to the measured shifts of 27 sites. How well it ranks similar crystals hasn't been tested.", "Spin–orbit coupling is left out, which can move the gradients at and beside Sn. In our tests it moved some heavy elements' by next to nothing, and Bi's in Bi₂Se₃ by over half."], "structure": {"cell": {"a": 4.356, "b": 4.678, "c": 19.03}, "sites": [["Ca", "2a", 0, 0, 0], ["Ca", "2a", 0, 0, 0.3638], ["Ca", "2b", 0, 0.5, 0.6786], ["Ga", "2b", 0, 0.5, 0.117], ["Al", "2b", 0, 0.5, 0.2445], ["Sn", "2a", 0, 0, 0.5356], ["Sn", "2a", 0, 0, 0.8261]], "relaxed_in": "r²SCAN", "starting_structure": "a calculated one from the Open Quantum Materials Database"}, "values": {"sites": {"Sn1": {"isomer_shift_mm_per_s": 1.85, "quadrupole_splitting_mm_per_s": 0.66, "Vzz_1e21_V_per_m2": -7.4, "asymmetry": 0.7, "Vzz_axis": "along b"}, "Sn2": {"isomer_shift_mm_per_s": 1.82, "quadrupole_splitting_mm_per_s": 0.29, "Vzz_1e21_V_per_m2": -3.45, "asymmetry": 0.18, "Vzz_axis": "along b"}}, "mean_isomer_shift_mm_per_s": 1.83}, "ground_state": {"method": "r²SCAN", "program": "dft", "energy_above_hull_meV_per_atom": 5, "magnetic_order": "none"}, "notes_on_the_results": {"notes": ["By Löwdin's projections, Sn1's valence shell holds 1.32 s and 3.23 p electrons, of which the p orbital along the axis of Vzz holds 1.21 electrons, and the two across it 1.01 each on average; Sn2's valence shell holds 1.33 s and 3.34 p electrons, of which the p orbital along the axis of Vzz holds 1.22 electrons, and the two across it 1.06 each on average. These counts move charge from anions to cations, so they compare only between sites with like neighbours, and to about 0.03 electron. In our tests such counts followed large changes of a gradient, but not always those of about 10%. In a few test crystals an s electron was worth about +3.6 mm/s of shift, and a p electron −0.4."]}, "run_times": {"this_property": ["r²SCAN single point with electric field gradients, 2 runs (7 atoms): 15 s (1,125 k-points) and 39 s (2,160 k-points) on 16 vCPUs (AMD EPYC).", "r²SCAN single point (7 atoms, 512 k-points): 25 s on 4 vCPUs (AMD EPYC).", "Together these used 16 vCPU-minutes."]}}